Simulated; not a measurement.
{"material": "Pnma NiGe(101) on R-3m PdCoO₂(01-12)", "family": "joints between two conductors", "design": {"substrate": "PdCoO2", "film": "NiGe", "fit": 1}, "method": "One abrupt interface between two stoichiometric slabs in vacuum, at 0 K, with the film strained to the substrate. Indices are on the axes of each space group's standard setting. Each crystal was relaxed beforehand in r²SCAN+rVV10 in VASP. The learned potential PET-MAD ranked its faces and endings, and with D3 chose the arrangement, and but for magnetic metals and some other magnets set the film's thinning and inner displacements and each slab's far face, which DFT holds as they are. r²SCAN+rVV10 in our DFT code (PAW, 480 eV, dipole correction) relaxed up to 6 Å on each side of the interface, and the same atoms of each slab alone, for up to three pairs of endings. The values are those of the pair with the highest work of separation less the cost of its two cuts, which is the potential's less what the bare slabs gain in DFT.", "check_against_measurements": {"summary": "The works were compared with published values for 30 pairs. The 6 pairs of solid elements, whose values rest on estimated surface energies, were 0.27 J/m² off (root mean square), but the 24 of a metal on a carbide, nitride or boride, mostly measured as liquid drops and then raised by 28% (the median by which the solid metals' calculated surface energies exceed their liquids' measured surface tensions), were 1.3 J/m² too high on average, and their differences hardly beat predicting none (1.15 against 1.26 J/m²). The work functions of 41 faces, nearly all of elements, were 0.31 eV off, and 0.11 eV too low on average. Works between other compounds, and the distance, are unchecked. About a fifth of the library was added after this comparison: most of its magnets, ordered alloys and semimetals, every crystal of over 24 atoms, and those with Pr, Nd or a noble gas.", "properties": {"work of separation": {"bar": "missed, with an error in a change of 1.18 J/m², against a bar of 0.45 and 1.44 for predicting no change", "least_change_taken_as_resolved": "1.45 J/m²"}, "contact potential": {"bar": "missed, with an error in a change of 0.41 eV, against a bar of 0.30 and 0.82 for predicting no change", "least_change_taken_as_resolved": "0.45 eV"}}}, "warnings": ["Nothing tests how far the two crystals would react in time, or whether this interface could be grown. Other faces, endings or oxygen contents can give very different values."], "substrate": {"formula": "PdCoO2", "space_group": "R-3m", "lattice_lengths_A": [2.817, 2.817, 17.74], "face": "(01-12)", "cells_in_the_ending": 1, "outer_planes_before_relaxing": "O, PdCo at 0.5 Å, O at 1.1 Å, O at 2.4 Å", "on_the_relaxed_bare_face": "each element's outermost atom lies at a depth of 0.0 Å for O, 0.5 Å for Co and 0.6 Å for Pd", "bare_work_function_eV": 5.01}, "film": {"formula": "NiGe", "space_group": "Pnma", "lattice_lengths_A": [5.315, 3.426, 5.777], "face": "(101)", "cells_in_the_ending": 1, "outer_planes_before_relaxing": "Ni₂Ge, Ge at 0.8 Å, Ge at 1.6 Å, Ni₂Ge at 2.4 Å", "on_the_relaxed_bare_face": "each element's outermost atom lies at a depth of 0.0 Å for Ge and 0.2 Å for Ni", "note": "The lattice lengths are the unstrained crystal's, and the bare levels the strained film's.", "bare_work_function_eV": 4.73}, "fit": "2 cells of NiGe(101) on 3 of PdCoO₂(01-12), with [010] along [20-2-1], in 51.8 Å² and 108 atoms; the film is strained by −0.8% and −2.9% in the plane and +1.3% along its normal", "values": {"work_of_separation_J_per_m2": 2.21, "shortest_distance_across_A": 1.88, "contact_potential_eV": -0.28}, "standard_errors": {"work_of_separation_J_per_m2": 0.16, "contact_potential_eV": 0.11, "shortest_distance_across_A": 0.03}, "definitions": {"work_of_separation_J_per_m2": "The energy to part the interface into two relaxed slabs, with the film still strained.", "shortest_distance_across_A": "The shortest distance between an atom of the substrate and one of the film.", "contact_potential_eV": "The film's work function less the substrate's, on the bare faces that join.", "standard_errors": "Rough allowances for tied endings, a field in a slab, charge in r²SCAN's bands or a semimetal's gap on the k-mesh. They aren't statistical, and leave out the method's own error."}, "search": ["the learned potential PET-MAD, with D3's dispersion, relaxed 32 placings of 2 pairs of endings, and has a work of separation of 2.22 J/m² for this one", "PdCoO₂ ends, before relaxing and in one cell of its face, in O, PdCo at 0.5 Å, O at 1.1 Å, O at 2.4 Å", "NiGe ends, before relaxing and in one cell of its face, in Ni₂Ge, Ge at 0.8 Å, Ge at 1.6 Å, Ni₂Ge at 2.4 Å"], "other_endings": ["in the same DFT with NiGe ending in Ge, Ni₂Ge at 0.8 Å, Ni₂Ge at 2.3 Å, which ranks 0.14 J/m² behind: contact potential −0.07 eV and work of separation 1.88 J/m², with a bare work function of 4.95 eV for NiGe and Ge–O nearest across (its joined cell's furthest atom, of Ge, moved 0.50 Å)", "another pair of endings ties with the first, in this ranking or in the potential's alone, so its values could have come first"], "bonding": "shortest distance across 1.88 Å (Ni–O, the film's atom first); contacts within 1.17 times their covalent radii and 0.7 Å of both atoms' shortest: Ni–O 3.9 per nm² at 1.88–1.97 Å, Ge–O 1.9 per nm² at 1.91 Å, Ni–Co 3.9 per nm² at 2.45–2.49 Å, Ni–Pd 5.8 per nm² at 2.57–2.82 Å, Ge–Co 1.9 per nm² at 2.69 Å, Ge–Pd 3.9 per nm² at 2.70–2.75 Å", "structure": {"cell_A": [[2.817, 6.133, 0.0], [-5.634, 6.133, 0.0], [0.0, 0.0, 35.84]], "symbols": "O Co Pd O O Co Pd O O Co Pd O O Co Pd O O Co Pd O O Co Pd O O Co Pd O O Co Pd O O Co Pd O O Co Pd O O Co Pd O O Co Pd O O Co Pd O O Co Pd O O Co Pd O Ni Ni Ge Ge Ge Ge Ni Ni Ni Ni Ge Ge Ge Ge Ni Ni Ni Ni Ge Ge Ge Ge Ni Ni Ni Ni Ge Ge Ge Ge Ni Ni Ni Ni Ge Ge Ge Ge Ni Ni Ni Ni Ge Ge Ge Ge Ni Ni", "substrate_atoms": 60, "positions_from_the_learned_potential_A": [[-1.41, 8.5, 6.73], [-2.82, 9.54, 7.27], [-1.41, 6.62, 7.3], [-4.22, 4.63, 7.71], [-2.82, 9.18, 9.07], [-1.41, 10.32, 9.58], [-2.82, 7.25, 9.6], [-2.82, 11.46, 10.11], [-1.41, 9.83, 11.41], [-2.82, 10.97, 11.94], [-1.41, 7.91, 11.94], [-4.22, 5.98, 12.46], [-2.82, 10.5, 13.76], [-4.22, 5.5, 14.28], [-2.81, 8.57, 14.26], [-2.81, 6.64, 14.79], [-4.21, 5.04, 16.09], [-2.8, 6.18, 16.63], [-1.42, 9.23, 16.62], [-1.44, 7.29, 17.21], [-4.23, 8.5, 6.73], [0.0, 3.41, 7.27], [-4.22, 6.62, 7.3], [1.41, 4.63, 7.71], [0.0, 3.05, 9.07], [1.41, 4.19, 9.58], [0.0, 1.12, 9.6], [0.0, 5.32, 10.11], [1.41, 3.7, 11.41], [0.0, 4.84, 11.94], [-4.23, 7.91, 11.94], [1.41, 5.98, 12.47], [-0.0, 4.37, 13.77], [1.4, 5.51, 14.3], [-0.02, 2.45, 14.29], [-0.0, 0.52, 14.79], [1.39, 5.07, 16.13], [-0.01, 0.06, 16.63], [1.41, 3.14, 16.54], [-4.21, 7.33, 17.03], [-1.41, 2.37, 6.73], [-2.82, 3.41, 7.27], [1.41, 6.62, 7.3], [-1.41, 4.63, 7.71], [0.0, 9.18, 9.07], [-1.41, 4.19, 9.58], [0.0, 7.25, 9.6], [-2.82, 5.32, 10.11], [-1.41, 3.7, 11.41], [-2.82, 4.84, 11.94], [-1.41, 1.77, 11.94], [-1.41, 5.98, 12.48], [-2.81, 4.36, 13.77], [-1.4, 5.5, 14.31], [0.01, 8.57, 14.32], [-0.0, 6.65, 14.87], [-1.4, 5.02, 16.18], [-0.01, 6.18, 16.72], [-1.4, 3.1, 16.8], [1.44, 7.25, 17.28], [0.25, 3.97, 29.02], [-1.1, 10.06, 28.99], [-3.29, 9.2, 29.11], [-1.8, 4.83, 28.41], [-0.59, 2.5, 27.52], [-3.36, 7.35, 26.87], [1.52, 3.4, 26.71], [-2.67, 3.38, 26.66], [-2.07, 8.63, 25.23], [-0.61, 2.48, 25.18], [-1.39, 4.67, 25.06], [1.47, 3.4, 24.39], [-2.97, 7.2, 23.58], [-1.53, 2.84, 22.91], [-2.29, 5.05, 22.8], [0.57, 1.94, 22.71], [-0.3, 4.11, 21.3], [-3.03, 7.21, 21.28], [-3.8, 9.42, 21.15], [-2.4, 5.07, 20.48], [-1.14, 2.75, 19.43], [-4.12, 7.58, 18.93], [0.95, 3.71, 19.01], [-3.19, 3.69, 18.85], [1.66, 7.04, 29.02], [-2.51, 7.0, 28.99], [-4.7, 6.13, 29.11], [-0.39, 7.9, 28.41], [0.82, 5.57, 27.52], [-1.96, 10.42, 26.87], [0.11, 0.34, 26.71], [-1.26, 6.44, 26.66], [-3.48, 5.57, 25.23], [0.8, 5.54, 25.18], [0.02, 7.74, 25.06], [0.06, 0.33, 24.39], [-1.56, 10.25, 23.58], [-0.11, 5.93, 22.86], [-0.9, 8.12, 22.75], [1.98, 5.04, 22.75], [1.12, 7.27, 21.23], [-1.61, 10.25, 21.27], [-5.24, 6.29, 21.1], [-0.96, 8.17, 20.4], [0.08, 5.77, 19.63], [-2.53, 10.53, 18.64], [2.18, 6.54, 18.98], [-1.96, 6.68, 18.91]], "relaxed_positions_A": [[-1.41, 8.5, 6.73], [-2.82, 9.54, 7.27], [-1.41, 6.62, 7.3], [-4.22, 4.63, 7.71], [-2.82, 9.18, 9.07], [-1.41, 10.32, 9.58], [-2.82, 7.25, 9.6], [-2.82, 11.46, 10.11], [-1.41, 9.83, 11.41], [-2.82, 10.97, 11.94], [-1.41, 7.91, 11.94], [-4.23, 5.98, 12.45], [-2.82, 10.48, 13.75], [-4.22, 5.49, 14.27], [-2.81, 8.55, 14.25], [-2.81, 6.62, 14.78], [-4.22, 4.99, 16.08], [-2.8, 6.12, 16.63], [-1.43, 9.19, 16.6], [-1.45, 7.26, 17.2], [-4.23, 8.5, 6.73], [0.0, 3.41, 7.27], [-4.22, 6.62, 7.3], [1.41, 4.63, 7.71], [0.0, 3.05, 9.07], [1.41, 4.19, 9.58], [0.0, 1.12, 9.6], [0.0, 5.32, 10.11], [1.41, 3.7, 11.41], [0.0, 4.84, 11.94], [-4.23, 7.91, 11.94], [1.41, 5.98, 12.46], [-0.0, 4.34, 13.76], [1.4, 5.5, 14.29], [-0.02, 2.42, 14.28], [-0.01, 0.49, 14.79], [1.4, 5.03, 16.12], [-0.0, 0.01, 16.63], [1.41, 3.09, 16.51], [-4.21, 7.29, 17.01], [-1.41, 2.37, 6.73], [-2.82, 3.41, 7.27], [1.41, 6.62, 7.3], [-1.41, 4.63, 7.71], [0.0, 9.18, 9.07], [-1.41, 4.19, 9.58], [0.0, 7.25, 9.6], [-2.82, 5.32, 10.11], [-1.41, 3.7, 11.41], [-2.82, 4.84, 11.94], [-1.41, 1.77, 11.94], [-1.41, 5.98, 12.47], [-2.81, 4.34, 13.76], [-1.4, 5.48, 14.3], [0.01, 8.55, 14.31], [-0.0, 6.63, 14.86], [-1.4, 4.99, 16.15], [-0.01, 6.14, 16.72], [-1.41, 3.06, 16.74], [1.44, 7.23, 17.25], [0.25, 3.97, 29.02], [-1.1, 10.07, 29.0], [-3.29, 9.2, 29.11], [-1.8, 4.83, 28.41], [-0.59, 2.51, 27.52], [-3.36, 7.35, 26.87], [1.52, 3.41, 26.71], [-2.67, 3.38, 26.66], [-2.07, 8.64, 25.23], [-0.61, 2.48, 25.18], [-1.39, 4.67, 25.06], [1.47, 3.4, 24.39], [-2.98, 7.2, 23.58], [-1.54, 2.84, 22.91], [-2.31, 5.05, 22.81], [0.56, 1.95, 22.7], [-0.28, 4.1, 21.31], [-3.02, 7.23, 21.29], [-3.78, 9.41, 21.11], [-2.37, 5.08, 20.5], [-1.16, 2.76, 19.46], [-4.09, 7.54, 18.9], [0.95, 3.67, 18.97], [-3.17, 3.77, 18.82], [1.66, 7.04, 29.02], [-2.51, 7.0, 29.0], [-4.7, 6.13, 29.11], [-0.39, 7.9, 28.41], [0.82, 5.57, 27.52], [-1.96, 10.42, 26.87], [0.11, 0.34, 26.71], [-1.26, 6.44, 26.66], [-3.48, 5.57, 25.23], [0.8, 5.55, 25.18], [0.02, 7.74, 25.06], [0.06, 0.33, 24.39], [-1.56, 10.25, 23.58], [-0.11, 5.93, 22.87], [-0.91, 8.11, 22.73], [1.98, 5.04, 22.74], [1.14, 7.26, 21.23], [-1.61, 10.24, 21.27], [-5.23, 6.28, 21.07], [-0.92, 8.17, 20.34], [0.1, 5.74, 19.61], [-2.52, 10.54, 18.66], [2.18, 6.58, 18.95], [-1.95, 6.65, 18.91]], "largest_force_eV_per_A": 0.073}, "run_times": ["structure search with the learned potential PET-MAD and D3 (108 atoms): 215 s on 16 vCPUs (AMD EPYC).", "r²SCAN+rVV10 relaxation of a slab in our DFT code, 5 runs (48 to 108 atoms): 80 to 505 s each on 16 vCPUs (AMD EPYC).", "r²SCAN+rVV10 single point of a slab in our DFT code, 5 runs (48 to 108 atoms): 50 to 310 s each on 16 vCPUs (AMD EPYC, Intel Xeon)."]}